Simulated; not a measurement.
{"formula": "La2O3", "space_group": "P-3m1", "property": "the elastic constants, and the bulk, shear and Young's moduli", "method": {"name": "small strains, starting from the crystal as relaxed in vdW-DF2", "program": "VASP 6.6.1", "run_in": "vdW-DF2", "as_run": ["VASP strained the relaxed crystal, in vdW-DF2."], "by_quantity": ["bulk modulus: vdW-DF2, Hill's mean"], "in_general": "The cell is strained slightly along each independent direction, its atoms are relaxed, and the elastic constants are read from the stresses, in the ground state's own method and magnetic order. The moduli are Hill's means for a dense polycrystal at 0 K. They say how a perfect crystal gives at first, and nothing of when it yields or breaks. Our DFT code, VASP or ABINIT gives the forces and stresses, and our own scripts fit the constants to them. Outside our DFT code they also relax the atoms, and they correct VASP's stress for its cutoff."}, "notes": ["VASP strained the relaxed crystal, in vdW-DF2."], "caution": "Some of these results are doubtful; see the notes after them.", "values": {"bulk_modulus_in_GPa": 107, "shear_modulus_in_GPa": 35, "Young's_modulus_in_GPa": 95}, "structure": {"cell": {"a": 4.003, "c": 6.357}, "sites": [["La", "2d", "1/3", "2/3", 0.2478], ["O", "1a", 0, 0, 0], ["O", "2d", "1/3", "2/3", 0.6455]], "relaxed_in": "vdW-DF2", "starting_structure": "a calculated one from the Materials Project"}, "notes_on_the_results": {"notes": ["Elastic constants in GPa (atoms relaxed under strains of about 1%, x along a and y in the plane of a and b): C₁₁ = 183, C₁₂ = 107, C₁₃ = 71.6, C₃₃ = 126, C₄₄ = 53.0, C₁₄ = 30.4.", "A polycrystal, by Hill's mean: bulk modulus 107 GPa, shear modulus 35.3 GPa, Young's modulus 95.5 GPa, Poisson's ratio 0.35. The crystal is so anisotropic that the mean is only a rough guide, since Reuss's and Voigt's bounds put the shear modulus between 25.8 and 44.8 GPa."]}, "run_times": {"this_calculation": ["The learned potential PET-OMat, finite-difference Hessian to precondition DFT's relaxation, 4 runs (5 atoms): 10 to 12 s each on 4 vCPUs (AMD EPYC), summing to 45 s.", "VASP, vdW-DF2 relaxation in a fixed cell for the elastic constants, 4 runs (5 atoms, 243 k-points, 3 steps): 2.1 to 3.8 min each on 16 vCPUs, summing to 12 min.", "Together these used 3.1 vCPU-hours."]}}